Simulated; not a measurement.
{"formula": "NaBaP3O9", "space_group": "P2_12_12_1", "property": "band gap under pressure", "method": {"name": "r²SCAN, from cells of slightly less and more volume with the shape and atoms relaxed, at 0 K", "program": "dft", "known_error": "In our tests of r²SCAN on nine mostly stiff crystals without moments, the gap's dE/d ln V was on average 1.0 eV from the measured one and its dE/dP 7 meV per GPa, though a soft crystal's error per GPa can be many times that."}, "notes": ["The remaining notes are on the crystal's structure and ground state.", "The gap in r²SCAN is typically 20 to 30% too narrow, by our tests."], "structure": {"cell": {"a": 5.773, "b": 11.09, "c": 12.32}, "sites": [["Na", "4a", 0.102, 0.0245, 0.3647], ["Ba", "4a", 0.0965, 0.3925, 0.4176], ["P", "4a", 0.09, 0.2996, 0.6854], ["P", "4a", 0.1022, 0.6512, 0.6438], ["P", "4a", 0.115, 0.9121, 0.6292], ["O", "4a", 0.0106, 0.0611, 0.9275], ["O", "4a", 0.0218, 0.999, 0.5481], ["O", "4a", 0.0846, 0.1805, 0.7593], ["O", "4a", 0.0816, 0.4028, 0.7766], ["O", "4a", 0.1062, 0.7785, 0.58], ["O", "4a", 0.1224, 0.8038, 0.8846], ["O", "4a", 0.1576, 0.062, 0.1807], ["O", "4a", 0.169, 0.3741, 0.1943], ["O", "4a", 0.1845, 0.6931, 0.1271]], "relaxed_in": "r²SCAN", "starting_structure": "a measured one from the Crystallography Open Database"}, "values": {"gap_slope_with_pressure_meV_per_GPa": 104, "gap_slope_with_log_volume_eV": -3.97, "least_direct_gap_slope_with_log_volume_eV": -4.09, "hydrostatic_bulk_modulus_GPa": 38.1}, "ground_state": {"method": "r²SCAN", "program": "dft", "energy_above_hull_meV_per_atom": 0, "band_gap_eV": 6.32, "magnetic_order": "none"}, "notes_on_the_results": {"notes": ["With 2% less and more volume (steps of 0.02 in ln V), and the shape and atoms relaxed, the pressure changes by +0.80 and −0.73 GPa, which is a bulk modulus of 38.1 GPa. Each 1% of volume changes a by 0.50%, b by 0.23% and c by 0.28%.", "The r²SCAN gap changes by +79 meV when squeezed and by −79 meV when stretched, so dE/d ln V is −3.97 eV and dE/dP is 104.3 meV per GPa.", "The least direct gap changes by +82 meV when squeezed and by −81 meV when stretched, so its dE/d ln V is −4.09 eV and its dE/dP is 107.4 meV per GPa."]}, "run_times": {"this_property": ["r²SCAN relaxation in a fixed cell, 6 runs (56 atoms, 60 k-points): from 38 s (3 steps) to 4.3 min (7 steps) on 16 vCPUs, summing to 9.9 min.", "r²SCAN single point with band energies, 3 runs (56 atoms, 12 k-points): from 19 s (bands at 21 k-points) to 76 s (bands at 69 k-points) on 16 vCPUs, summing to 2.4 min.", "Together these used 3.3 vCPU-hours."]}}